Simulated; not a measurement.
{"formula": "Sc9HfZr2", "space_group": "P4/mmm", "property": "Bader charges", "method": {"name": "r²SCAN, with Bader's analysis of the density", "program": "our DFT code", "known_error": "In our tests on over 100 crystals, our DFT code's and VASP's mean charges of an element differed by 0.01 e in the median, and by about 0.3 e at most, in perchlorates, where our DFT code's match a calculation with all the electrons."}, "notes": ["Sites are numbered by element in the order of the structure's list, and are given only where an element's atoms differ by 0.05 e or more.", "A Bader charge is not an oxidation state: in a salt it's usually smaller, and in an alloy it also counts how the atoms share the space.", "Our own script averages the atoms' charges, and gives any maximum of the density on a bond between two like atoms of a non-metal or metalloid to those atoms.", "The values leave out spin–orbit coupling.", "The remaining notes are on the crystal's structure and ground state.", "r²SCAN can give a metal moments that are too large, or that the real one lacks, and can choose the wrong order."], "caution": "Some of these results are doubtful; see the notes after them.", "values": {"mean_charges_e": null}, "structure": {"cell": {"a": 4.605, "c": 13.651}, "sites": [["Sc", "1a", 0, 0, 0], ["Sc", "2e", 0, 0.5, 0.5], ["Sc", "2g", 0, 0, 0.3345], ["Sc", "4i", 0, 0.5, 0.1677], ["Hf", "1c", 0.5, 0.5, 0], ["Zr", "2h", 0.5, 0.5, 0.3336]], "relaxed_in": "r²SCAN", "starting_structure": "a calculated one from the Alexandria database"}, "ground_state": {"method": "r²SCAN", "program": "our DFT code", "energy_above_hull_meV_per_atom": 102, "magnetic_order": "antiferromagnetic"}, "notes_on_the_results": {"notes": ["A run for this analysis departs from the ground state's: a moment differs by 0.53 μB. So one of the two isn't converged, or they are in different states. For that reason its figures, which follow, don't count as the crystal's values.", "Bader charges, in e, as each element's mean: Sc +0.84, Hf −2.71 and Zr −2.44.", "Where an element's atoms differ, their charges by site are: Sc1 +0.90, Sc2 +0.82, Sc3 +0.81 and Sc4 +0.86.", "The atoms' regions have mean volumes, in Å³, of: Sc 17.0, Hf 47.1 and Zr 44.6."]}, "run_times": {"this_property": ["Our DFT code, r²SCAN single point with Bader charges, 2 runs (24 atoms, 162 k-points, spin-polarised): 4.5 to 4.6 min each on 16 vCPUs (AMD EPYC)."]}}